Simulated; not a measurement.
{"subject": "diamond with Ga on 0.781% of the C sites (1.4×10²¹ cm⁻³)", "series": ["Dopants on 0.781% of the C sites of diamond (1.4×10²¹ cm⁻³)", "Ga in diamond"], "host": {"name": "diamond", "space_group": "Fd-3m", "conventional_vectors_ang": {"a": [3.56, 0.0, 0.0], "b": [0.0, 3.56, 0.0], "c": [0.0, 0.0, 3.56]}, "about": "Its lattice was relaxed beforehand in our DFT code, with r²SCAN.", "conduction_edge_at": "0.73 of the way from Γ to X", "valence_edge_at": "Γ"}, "cell": {"about": "One neutral dopant in a periodic cell with the undoped lattice, so the dopants form an ordered array, all of them substitutional, with no pairs, clusters or compensating defects. It doesn't show whether so much can be dissolved, or how much of it would be active in a real sample. In particular, one neutral dopant can't form a negative DX centre by taking another's electron.", "formula": "C127Ga", "nearest_dopants_apart_ang": 10.1, "vectors_ang": [[0.0, 7.119, 7.119], [7.119, 0.0, 7.119], [7.119, 7.119, 0.0]]}, "structure": {"method": "r²SCAN in VASP 6.6.1 (our patched build), on a k-mesh of 3×3×3, through Γ, with our own optimiser. PBEsol first relaxed 6 starts with no symmetry in a cell of 64 atoms: the dopant on its site, with its neighbours moved out or in, with a bond broken in either of two ways, and shaken. r²SCAN then relaxed the lowest few there, each with the symmetry that it nearly had, and the best once more with no symmetry and a bond stretched. The lowest, and up to three others that might be lower at this concentration, were then relaxed in this cell. A form with less symmetry is taken only if it's lower by about 0.03 eV. In r²SCAN, a dopant whose valence differs from the replaced atom's began with a moment, and unless one is given lost it, or was lower without it. A hybrid's own relaxation, which wasn't run, might trap a carrier that this leaves free.", "site": "C site, beside 4 C", "point_group": "-43m", "keeps_the_site's_symmetry": true, "dopant's_move_ang": 0.0, "bonds_ang": ["C 1.784", "C 1.784", "C 1.784", "C 1.784"], "the_replaced_atom's_bonds_ang": ["C 1.541", "C 1.541", "C 1.541", "C 1.541"], "atoms_near_the_dopant_ang": ["Ga 0.000 0.000 0.000", "C -1.030 1.030 1.030", "C 1.030 -1.030 1.030", "C 1.030 1.030 -1.030", "C -1.030 -1.030 -1.030", "C 1.810 1.811 -0.018", "C -1.810 -1.810 -0.018", "C 1.810 -0.018 1.810", "C 0.018 -1.810 1.810", "C -1.810 -0.018 -1.810", "C 0.018 1.811 -1.810", "C -0.018 1.810 1.810", "C -1.810 0.018 1.810", "C -1.810 1.810 0.018", "C -0.018 -1.810 -1.810", "C 1.810 0.018 -1.810", "C 1.810 -1.810 0.018", "C 0.888 0.888 2.677", "C 0.888 2.677 0.888", "C 2.677 0.888 0.888", "C -0.888 -0.888 2.677", "C -0.888 2.677 -0.888", "C -2.677 0.888 -0.888", "C -2.677 -0.888 0.888", "C 2.677 -0.888 -0.888", "C 0.888 -2.677 -0.888", "C 0.888 -0.888 -2.677", "C -0.888 -2.677 0.888", "C -0.888 0.888 -2.677", "C 0.000 0.000 3.564", "C 0.000 3.564 0.000", "C -3.564 0.000 0.000", "C 3.564 0.000 0.000", "C 0.000 -3.564 0.000", "C 0.000 0.000 -3.564", "C 2.691 -2.691 0.888", "C 2.691 0.888 -2.691", "C 2.691 -0.888 2.691", "C 2.691 2.691 -0.888", "C -2.691 2.691 0.888", "C -2.691 0.888 2.691", "C -0.888 2.691 2.691", "C -0.888 -2.691 -2.691", "C 0.888 -2.691 2.691", "C 0.888 2.691 -2.691", "C -2.691 -0.888 -2.691", "C -2.691 -2.691 -0.888"]}, "lattice_strain": {"method": "r²SCAN in VASP 6.6.1 (our patched build): the doped cell's stress, less the undoped cell's and corrected for the plane waves' cutoff and the forces left on its atoms, over the host's stiffness. This is the strain that would free the cell, to first order, averaged over the dopant's orientations. It includes the free carriers' own effect. The bands below are at the undoped lattice, and the gap's further change is the undoped host's under this strain, in r²SCAN.", "known_error": "Against measured lattices, for 17 dopants in Si, Ge, diamond, GaAs, GaSb and two oxides, the median error in the strain over the dopants' density was 0.25 Å³, or 9%, with every sign right, which passed our check. In those oxides, Nb's in SrTiO₃ was 1% too large, and Sn's in In₂O₃ 37% too small. It has no layered host.", "mean_linear_strain_percent": 0.506, "linear_strain_over_the_dopants'_density_ang3": 3.65, "gap's_further_change_eV": -0.035}, "bands": {"method": "Each method is a self-consistent run in VASP 6.6.1 (our patched build) on the structure above, with a Gaussian smearing of 0.08 eV and no spin–orbit coupling. Our own script unfolds its orbitals by projecting them on the host's Bloch states. A doped cell's band edge is where most of the weight of the host's edge state has gone, so the dopant's own states may lie in the gap beyond it. Where the dopant splits degenerate states, an edge or valley is the mean of those that fold onto one k-point of the cell. Changes are from the same cell with no dopant, and an edge's own shift is against the mean potential at the cores of the host's atoms beyond the dopant's neighbours. A share on an atom is that of the weight within all the atoms' spheres. Carriers count as free where over half of their orbital (or 35%, if that gives a whole number of them) lies on the host's few states nearest the edge, or nearly all on its nearest dozen, and the edge itself holds some. Two filled orbitals that share one such state evenly count as one. The plane waves reach 430 eV, with the PAW files C_GW and Ga_d_GW. Levels are from the doped cell's valence edge, and their ranges are over the k-points that were run. The dopant's own are the states with over a quarter of their weight on it, within the energies that were looked at. For these levels, an edge that isn't well defined is taken as the undoped cell's, aligned by the potential at the cores, or, in a cell with no free carriers or partly filled band, as its lowest empty level, if that is higher.", "known_error": "Which of a dopant's carriers are bound, and its own levels, weren't checked against measurements, and one dopant in a cell can't be a mixture of charge states. Mo on 6.25% of In₂O₃'s In sites has no free electrons here in HSE06, though measured Mo-doped films have 2 to 5×10²⁰ cm⁻³. In our tests on F in ZnO and Al in Si, a cutoff of 620 eV with finer grids moved the meta-GGAs' change of gap, Fermi level and mass by at most 1%. For Al in 54 atoms of Si, a finer k-mesh moved HSE06's by 3%, 1% and under 1%. The array's shape matters. For 147 dopants in two shapes of cell, scaled to one concentration, r²SCAN's change of gap differed by a median of 0.012 eV (28% of it), and for one in ten by over 0.04 eV, or more than its own size.", "HSE06, a screened hybrid": {"k_mesh": "2×2×2, through Γ", "spin": "It was started with a moment, and the array's moments are all parallel. An edge's level is the two spins' mean.", "outcome": "The dopant mixes so strongly with the host's valence band that its holes are neither clearly free nor clearly bound, so they are given no number, Fermi level or mass.", "moment_bohr_magnetons": {"in_the_dopant's_sphere": 0.15, "in_its_neighbours'": 0.3}, "undoped_gap_eV": 5.295, "conduction_edge": {"shift_eV": 0.041, "weight_kept_percent": 97, "on_the_dopant_percent": 1.7, "minority_spin_over_majority_eV": 0.009}, "valence_edge": {"note": "It isn't well defined, since the dopant spreads its weight over levels that lie well apart.", "split_in_the_minority_spin_between": [{"shift_eV": -0.457, "weight_percent": 54}, {"shift_eV": 0.818, "weight_percent": 43}]}, "impurity_bands_in_the_gap": [{"spin": "majority", "range_at_its_few_k_points_eV": [-0.05, 0.42], "on_the_dopant_percent": 18, "on_its_neighbours_percent": 26, "can_hold_electrons": 2}, {"spin": "minority", "range_at_its_few_k_points_eV": [0.42, 0.82], "on_the_dopant_percent": 22, "on_its_neighbours_percent": 30, "can_hold_electrons": 2}], "energies_looked_at_eV": [-1.6, 8.8], "notes": ["Its k-mesh is too coarse to give a wide band's mean level or filling, and may part one such band into several entries."]}, "r²SCAN, a meta-GGA": {"k_mesh": "6×6×6, through Γ", "spin": "It was started with a moment, and the array's moments are all parallel. An edge's level is the two spins' mean.", "outcome": "The dopant mixes so strongly with the host's valence band that its holes are neither clearly free nor clearly bound, so they are given no number, Fermi level or mass.", "moment_bohr_magnetons": {"cell": 0.61, "in_the_dopant's_sphere": 0.09, "in_its_neighbours'": 0.18}, "undoped_gap_eV": 4.33, "conduction_edge": {"shift_eV": 0.045, "weight_kept_percent": 97, "on_the_dopant_percent": 1.3, "minority_spin_over_majority_eV": 0.007}, "valence_edge": {"note": "It isn't well defined, since the dopant spreads its weight over levels that lie well apart.", "split_in_the_minority_spin_between": [{"shift_eV": -0.499, "weight_percent": 47}, {"shift_eV": 0.596, "weight_percent": 50}]}, "impurity_bands_in_the_gap": [{"spin": "majority", "mean_eV": 0.19, "range_eV": [-0.01, 0.48], "filled_percent": 91, "on_the_dopant_percent": 19, "on_its_neighbours_percent": 27, "can_hold_electrons": 2}, {"spin": "minority", "mean_eV": 0.33, "range_eV": [0.14, 0.6], "filled_percent": 62, "on_the_dopant_percent": 20, "on_its_neighbours_percent": 29, "can_hold_electrons": 2}], "energies_looked_at_eV": [-1.7, 7.9]}, "TASK, a meta-GGA made for band gaps": {"k_mesh": "6×6×6, through Γ", "spin": "It was started with a moment, and the array's moments are all parallel. An edge's level is the two spins' mean.", "outcome": "The dopant mixes so strongly with the host's valence band that its holes are neither clearly free nor clearly bound, so they are given no number, Fermi level or mass.", "undoped_gap_eV": 4.302, "conduction_edge": {"shift_eV": 0.051, "weight_kept_percent": 96, "on_the_dopant_percent": 1.2, "minority_spin_over_majority_eV": 0.004}, "valence_edge": {"note": "It isn't well defined, since the dopant spreads its weight over levels that lie well apart.", "split_in_the_minority_spin_between": [{"shift_eV": -0.616, "weight_percent": 39}, {"shift_eV": 0.534, "weight_percent": 58}]}, "impurity_bands_in_the_gap": [{"spin": "majority", "mean_eV": 0.15, "range_eV": [-0.08, 0.49], "filled_percent": 82, "on_the_dopant_percent": 18, "on_its_neighbours_percent": 26, "can_hold_electrons": 2}, {"spin": "minority", "mean_eV": 0.21, "range_eV": [-0.01, 0.53], "filled_percent": 71, "on_the_dopant_percent": 19, "on_its_neighbours_percent": 27, "can_hold_electrons": 2}], "energies_looked_at_eV": [-1.9, 7.9]}, "LAK, a meta-GGA made for gaps and bonding": {"k_mesh": "6×6×6, through Γ", "spin": "It was started with a moment, and the array's moments are all parallel. An edge's level is the two spins' mean.", "outcome": "The dopant mixes so strongly with the host's valence band that its holes are neither clearly free nor clearly bound, so they are given no number, Fermi level or mass.", "moment_bohr_magnetons": {"cell": 0.78, "in_the_dopant's_sphere": 0.13}, "undoped_gap_eV": 4.749, "conduction_edge": {"shift_eV": 0.043, "weight_kept_percent": 96, "on_the_dopant_percent": 1.4, "minority_spin_over_majority_eV": 0.009}, "valence_edge": {"note": "It isn't well defined, since the dopant spreads its weight over levels that lie well apart.", "split_in_the_minority_spin_between": [{"shift_eV": -0.48, "weight_percent": 51}, {"shift_eV": 0.662, "weight_percent": 47}]}, "impurity_bands_in_the_gap": [{"spin": "majority", "mean_eV": 0.22, "range_eV": [0.03, 0.5], "filled_percent": 95, "on_the_dopant_percent": 19, "on_its_neighbours_percent": 28, "can_hold_electrons": 2}, {"spin": "minority", "mean_eV": 0.41, "range_eV": [0.23, 0.66], "filled_percent": 58, "on_the_dopant_percent": 21, "on_its_neighbours_percent": 30, "can_hold_electrons": 2}], "energies_looked_at_eV": [-1.7, 8.3]}}, "run_times": ["PBEsol relaxation of a doped cell in VASP, 6 runs (64 atoms): 125 to 336 s each on 8 vCPUs (AMD EPYC).", "r²SCAN relaxation of a doped cell in VASP (64 atoms): 592 s on 8 vCPUs (AMD EPYC).", "r²SCAN relaxation of a doped cell in VASP, 2 runs (64 to 128 atoms): 385 to 1,365 s each on 32 vCPUs (AMD EPYC).", "r²SCAN relaxation of a doped cell in VASP (128 atoms): 634 s on 16 vCPUs (AMD EPYC).", "r²SCAN bands of the doped cell in VASP, 2 runs (128 atoms): 914 to 1,708 s each on 32 vCPUs (AMD EPYC).", "r²SCAN stress of the doped cell in VASP (128 atoms): 2,248 s on 32 vCPUs (Intel Xeon).", "r²SCAN stress of the undoped cell in VASP (128 atoms): 1,058 s on 32 vCPUs (Intel Xeon).", "r²SCAN bands of the undoped cell in VASP (128 atoms): 1,331 s on 32 vCPUs (AMD EPYC).", "TASK bands of the doped cell in VASP (128 atoms): 2,104 s on 32 vCPUs (Intel Xeon).", "TASK bands of the undoped cell in VASP (128 atoms): 576 s on 32 vCPUs (Intel Xeon).", "LAK bands of the doped cell in VASP (128 atoms): 2,562 s on 32 vCPUs (Intel Xeon).", "LAK bands of the undoped cell in VASP (128 atoms): 697 s on 32 vCPUs (AMD EPYC).", "HSE06 bands of the doped cell in VASP (128 atoms): 14,194 s on 32 vCPUs (AMD EPYC).", "HSE06 bands of the undoped cell in VASP (128 atoms): 5,055 s on 32 vCPUs (AMD EPYC)."]}